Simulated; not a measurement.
{"formula": "SnGe7", "space_group": "P-43m", "property": "dilute substitutional solute", "of": {"solute": "Zn"}, "method": {"name": "r²SCAN supercell, relaxed in a fixed cell and corrected for its strain", "program": "dft", "known_error": "In pure non-magnetic metals, plain r²SCAN missed 22 measured heats of solution by 0.13 eV on average and up to 0.5, 32 changes of volume by 0.6 Å³ and up to 3.8, with transition metals' the worst, and 18 bindings with a vacancy by 0.07 eV and up to 0.2, and all three heats at saturation were 0.3 to 0.7 eV too high; no compound was checked."}, "notes": ["One atom of Zn took the place of one of Sn or Ge in a supercell of 48 atoms that repeats every 10.0 Å, and the atoms were relaxed in the fixed cell. Each of three unlike sites was calculated.", "No site between the atoms was calculated. Each relaxation kept its starting symmetry, so a lower form with less would have been missed. Zero-point motion and the entropy of vibrations are left out.", "An element's sites are numbered in the order in which the structure lists them.", "The values leave out spin–orbit coupling.", "The remaining notes are on the crystal's structure and ground state.", "r²SCAN puts grey tin, the reference for Sn, about 0.1 eV per atom too far below white tin, the metal (against the real difference in Mehl et al., arXiv:2010.07168). So a metal's formation energy can be about 0.1 eV too high for each Sn atom, as our fit to measured intermetallics also finds, with a wide scatter. That changes its energy above the hull only where elemental Sn is a competing phase."], "caution": "Some of these results are doubtful; see the notes after them.", "values": {"replaces": "Sn", "heat_of_solution_from_its_element_eV": 0.71, "chemical_potential_of_the_replaced_atom_for_that_heat_from_its_element_eV": 0.0, "heat_of_solution_at_saturation_eV": 0.71, "change_of_volume_Å3_per_solute_atom": -12.3}, "structure": {"cell": {"a": 5.795}, "sites": [["Sn", "1a", 0, 0, 0], ["Ge", "3c", 0, 0.5, 0.5], ["Ge", "4e", 0.2584, 0.2584, 0.2584]], "relaxed_in": "r²SCAN", "starting_structure": "an ordered model of a disordered alloy, made by putting other elements into a structure from the Materials Project or the Crystallography Open Database and relaxing it with the learned potential PET-OMat"}, "ground_state": {"method": "r²SCAN", "program": "dft", "energy_above_hull_meV_per_atom": 35, "magnetic_order": "none"}, "notes_on_the_results": {"notes": ["Its heat of solution on Sn is 0.71 eV, counted from hcp Zn (space group P6_3/mmc). That is for the growth of the host that favours the solute most, with a chemical potential, counted from the element at 0 K, of 0.00 eV for Sn, in equilibrium with elemental Ge. It would be 0.74 eV on Ge1 and 0.82 eV on Ge2, in the growth that favours each. None of the compounds of Zn that were calculated would form first in that growth, so the heat at saturation is the same. The higher that is, the less dissolves. The host lies 35 meV per atom above its competing phases, which set the chemical potentials. Its own atoms' are on average that much higher, and one element's may be several times that, which would shift the heats.", "Relaxing moves the nearest atoms: 4 Ge by 0.19 Å inwards on average. By the cell's stress and the host's bulk modulus, each atom of Zn would shrink the crystal by 12.3 Å³, or 50% of a mean atom's volume. For the fixed cell's strain, 0.02 eV has been taken off its energy there. No moment was put on the solute.", "Only the neutral solute was calculated. The host's bands only touch or overlap slightly, so the real crystal may have a gap, and a charged solute may then cost less.", "The remaining notes are on the crystal's structure and ground state.", "The ground state's bands, in r²SCAN, touch or overlap only slightly, and that functional can close a real gap."]}, "run_times": {"this_property": ["Choice of a supercell: 3 s on 16 vCPUs (AMD EPYC).", "r²SCAN single point, 3 runs (8 atoms, 864 k-points): 65 to 88 s each on 4 vCPUs (AMD EPYC), summing to 3.7 min.", "r²SCAN single point, 3 runs (48 atoms, 144 k-points): 2.4 to 4.0 min each on 16 vCPUs (AMD EPYC), summing to 9.1 min.", "r²SCAN relaxation in a fixed cell, 6 runs (48 atoms, 18 k-points): from 44 s (4 steps) to 57 s (5 steps) on 16 vCPUs (AMD EPYC), summing to 4.9 min.", "Together these used 4.0 vCPU-hours.", "Its runs, timed or not, include those on the perfect crystal, but not any shared ones behind its elements' energies and its competing phases."]}}